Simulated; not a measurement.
{"formula": "CrSnAsO6", "space_group": "P4_2nm", "property": "spontaneous polarisation and its reversal", "method": {"name": "r²SCAN+U (U = 1 eV on Cr), with a search for a non-polar structure from which the Berry phase could be followed, at 0 K", "program": "The DFT code, with our own scripts for that search", "known_error": "The error of these figures isn't known, since our tests against measurement counted no such run."}, "notes": ["References were sought only in the cell of the crystal's magnetic order. An antipolar order that needs a larger cell wasn't tried, and could lie far lower, even below the crystal.", "The search can miss a real ferroelectric, as in our tests it did NaNO₂, which reverses by turning its groups.", "The values leave out spin–orbit coupling.", "The remaining notes are on the crystal's structure and ground state.", "In our tests on oxides, the gap in r²SCAN with a U missed measured ones by 0.5 eV on average, and was about as often too wide as too narrow.", "r²SCAN+U can choose the wrong magnetic order, or give one to a crystal that really has none."], "caution": "Some of these results are doubtful; see the notes after them.", "values": {"spontaneous_polarisation_μC_per_cm2": null, "switching_barrier_upper_bound_meV_per_atom": null, "polar_well_depth_upper_bound_meV_per_atom": null, "ideal_switching_field_upper_bound_MV_per_cm": null}, "structure": {"cell": {"a": 4.548, "c": 8.997}, "sites": [["Cr", "2a", 0, 0, 0], ["Sn", "2a", 0, 0, 0.3315], ["As", "2a", 0, 0, 0.6657], ["O", "4c", 0.1824, 0.1824, 0.8229], ["O", "4c", 0.1912, 0.1912, 0.5134], ["O", "4c", 0.2111, 0.2111, 0.1623]], "relaxed_in": "r²SCAN+U (U = 1 eV on Cr)", "starting_structure": "a calculated one from the Alexandria database"}, "ground_state": {"method": "r²SCAN+U", "program": "dft", "energy_above_hull_meV_per_atom": 28, "magnetic_order": "antiferromagnetic"}, "notes_on_the_results": {"notes": ["Those differ slightly, which adds to the error of any difference between the runs, and can by itself fail a check.", "This run failed a check, so its figures are only in these notes, as calculated, and aren't given as values. The non-polar structure that was found is so distant that, without a firm path to it, it says little of the polar well.", "No polarisation or barrier is given. The reference is a non-polar structure halfway to the reversed crystal, but a point on the way to it came out with no gap, or one under 0.15 eV, which in a magnet may be a failing of the calculation. Each atom is taken straight to a nearby place of its kind in the reversed copy, so routes on which a group turns far, and most on which layers slide, aren't tried.", "Relaxed with its symmetry held, the reference has space group P-1, and came out 582 meV per atom above the crystal.", "With its own axes and origin, it has a = 4.656 Å, b = 5.554 Å, c = 10.642 Å, alpha = 80.15°, beta = 84.74° and gamma = 86.12°, with Cr at 1a (0, 0, 0), Cr at 1g (0, 0.5, 0.5), Sn at 1b (0, 0, 0.5), Sn at 1e (0.5, 0.5, 0), As at 2i (0.2359, 0.2103, 0.2349), O at 2i (0.0426, 0.9647, 0.2945), O at 2i (0.1188, 0.292, 0.0798), O at 2i (0.2229, 0.3141, 0.3814), O at 2i (0.2777, 0.7198, 0.4955), O at 2i (0.3001, 0.7956, 0.0628) and O at 2i (0.4256, 0.7006, 0.814).", "Another reference, in space group P2/c, lies 864 meV per atom above the crystal. It gives no polarisation, since it came out with no gap, or one under 0.15 eV, which in a magnet may be a failing of the calculation.", "The reference lies so high that it says little of how firmly the crystal is polar, and no depth is given for the polar well.", "The search found only far references, which take a large shear, or a shift of over 1.2 Å for some atom or 0.56 Å as a root mean square. A real crystal may well not switch by so long a route."]}, "run_times": {"this_property": ["The learned potential PET-OMat, screening of polarisation-switching paths (36 atoms, 2 paths): 22 s on 4 vCPUs (AMD EPYC).", "r²SCAN+U relaxation, 4 runs (36 atoms, spin-polarised): from 11 s (20 k-points, 2 steps) to 86 s (96 k-points, 9 steps) on 16 vCPUs, summing to 3.2 min.", "r²SCAN+U single point, 2 runs (36 atoms, spin-polarised): 29 s (220 k-points) and 3.0 min (72 k-points) on 16 vCPUs.", "r²SCAN+U single point with band energies, 2 runs (36 atoms, 72 k-points, spin-polarised): 40 s (bands at 61 k-points) and 90 s (bands at 103 k-points) on 16 vCPUs.", "r²SCAN+U single point with Berry-phase polarisation, 6 runs (36 atoms, 54 k-points, spin-polarised): 27 to 73 s each on 16 vCPUs, summing to 4.4 min.", "r²SCAN+U single point with Berry-phase polarisation (36 atoms, 54 k-points, spin-polarised): 4.1 min on 16 vCPUs (AMD EPYC).", "r²SCAN+U single point with Berry-phase polarisation, stopped by an error, 2 runs (36 atoms, 54 k-points, spin-polarised): 58 s to 3.0 min each on 16 vCPUs.", "Together these used 5.7 vCPU-hours."]}}